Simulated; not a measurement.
{"formula": "Cr3CoB3", "space_group": "Cmcm", "property": "magnetic ground state among collinear orders", "method": {"name": "r²SCAN", "program": "dft", "known_error": "On metals of V to Ni other than oxides and halides in our tests, it told rightly whether a magnet has a net moment or is an antiferromagnet in 82 of 96, made strong magnets' net moments 14% too large on average, and gave moments to 13 of 22 that have no magnetic order. Its competing phases and elements may have used any of our builds. Put on one zero, their energies agreed within 0.13 meV per atom in nine of ten, but about one magnetic run in fifty ended in another state."}, "notes": ["The moments are spins alone, and a site's is that within a sphere whose radius is about 0.4 of its atom's shortest bond.", "A label such as Cr1 counts that element's sites, in the structure's order.", "r²SCAN puts the magnetic metals Cr, Fe and Co too low in energy beside many of their compounds, so one that has been made can seem unstable, most of all where that element is among its competing phases.", "Plain r²SCAN's moments in the antiferromagnetic metals that we tested were about right where the measured ones are large, but 1 to 2 μB too high where those are about 2 μB or less. Plain r²SCAN also gives moments, small or large, to many metals that have no magnetic order."], "caution": "Some of these results are doubtful; see the notes after them.", "structure": {"cell": {"a": 2.973, "b": 7.964, "c": 10.256}, "sites": [["Cr", "4c", 0, 0.0027, 0.25], ["Cr", "8f", 0, 0.2912, 0.1105], ["Co", "4a", 0, 0, 0], ["B", "4c", 0, 0.7144, 0.25], ["B", "8f", 0, 0.4089, 0.6065]], "relaxed_in": "r²SCAN", "starting_structure": "a guess, made by putting other elements into another crystal's structure, and relaxing or resizing it with learned potentials"}, "values": {"magnetic_order": "antiferromagnetic", "kind_of_order_is_decided_in_this_method": true, "net_moment_μB_per_formula_unit": 0.0, "site_moments_μB": {"Cr1": [1.1, -1.1], "Cr2": [1.22, -1.22]}, "list_of_orders": [{"order": "the ground state's order (spins opposed in all of the Cr1–Cr2 pairs at 2.65 Å and 2/3 of the Cr2–Cr2 pairs at 2.83 Å)", "energy_meV_per_magnetic_atom": -17.1}, {"order": "spins opposed in none of the Co–Cr2 pairs at 2.49 Å, all of the Co–Cr1 pairs at 2.56 Å, all of the Co–Cr2 pairs at 2.58 Å, all of the Cr1–Cr2 pairs at 2.65 Å and 2/3 of the Cr2–Cr2 pairs at 2.83 Å (0.5 to 0.9 μB on Cr and 0.5 μB on Co)", "energy_meV_per_magnetic_atom": -4.3}, {"order": "spins opposed in half of the Co–Cr2 pairs at 2.49 Å, none of the Co–Cr1 pairs at 2.56 Å, all of the Co–Cr2 pairs at 2.58 Å, half of the Cr1–Cr2 pairs at 2.65 Å and 1/3 of the Cr2–Cr2 pairs at 2.83 Å (0.5 to 1.0 μB on Cr and 0.2 μB on Co)", "energy_meV_per_magnetic_atom": -2.7}, {"order": "spins opposed in none of the Co–Cr2 pairs at 2.49 Å, all of the Co–Cr1 pairs at 2.56 Å, none of the Co–Cr2 pairs at 2.58 Å, all of the Cr1–Cr2 pairs at 2.65 Å and none of the Cr2–Cr2 pairs at 2.83 Å (0.9 μB on Cr and 0.6 μB on Co)", "energy_meV_per_magnetic_atom": 0}]}, "ground_state": {"method": "r²SCAN", "program": "dft", "energy_above_hull_meV_per_atom": 53}, "notes_on_the_results": {"notes": ["By their coarse meshes of k-points, the list's energies can be several meV off.", "Spins are opposed in all of the Cr1–Cr2 pairs at 2.66 Å and in all at 2.71 Å. The spins form alternating (001) layers, 1.4 to 2.3 Å apart.", "This is the lowest state found from 58 collinear starts. The list's distances and energies, per Cr, are from rougher runs with fewer k-points, on the structure relaxed from parallel spins. With the two compared states relaxed and with the full k-points, this state lies 23 meV per Cr below the state that parallel spins led to. Some spins of a parallel start turned over by themselves, so there is no relaxed parallel state to compare with. The list leaves out further states, from −1.9 up."]}}